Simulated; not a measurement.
{"formula": "ScAs3O9", "space_group": "Cc", "property": "second-order optical susceptibility", "method": {"name": "r²SCAN perturbation theory to third order, for the electrons at low frequency with the ions held", "program": "The DFT code, with our own scripts for the figures over directions", "known_error": "In our tests on 17 crystals with gaps over 1.5 eV in r²SCAN, a main entry was typically 15% from the one measured with infrared light and at worst 3 times it, in NaNO₂, and small entries were far rougher."}, "notes": ["The response has local fields but no excitons, and keeps r²SCAN's own gap, which is about 4.2 eV on its k-mesh, though a mesh can miss the band edges.", "d is half of χ⁽²⁾, in Voigt's notation with x along a, y along b and z normal to both. Symmetry, and Kleinman's at low frequency, gives the entries that aren't listed, and all change sign in the inverted crystal.", "A powder's d is Kurtz and Perry's root mean square over orientations, which ignores phase matching. The largest d is a size, without its sign.", "Miller's ratio is the powder's d over the cube of the mean linear susceptibility.", "The remaining notes are on the crystal's structure and ground state.", "The gap in r²SCAN is typically 20 to 30% too narrow, by our tests."], "structure": {"cell": {"a": 14.098, "b": 6.803, "c": 10.083, "beta": 127.53}, "sites": [["Sc", "4a", 0, 0.2323, 0], ["As", "4a", 0.1373, 0.107, 0.8233], ["As", "4a", 0.2382, 0.4435, 0.7203], ["As", "4a", 0.3606, 0.0791, 0.6731], ["O", "4a", 0.0259, 0.1107, 0.8338], ["O", "4a", 0.1296, 0.0526, 0.1952], ["O", "4a", 0.1483, 0.3425, 0.7673], ["O", "4a", 0.1521, 0.3935, 0.0761], ["O", "4a", 0.2519, 0.2579, 0.6124], ["O", "4a", 0.2784, 0.0954, 0.0162], ["O", "4a", 0.3664, 0.488, 0.3941], ["O", "4a", 0.4019, 0.0255, 0.3474], ["O", "4a", 0.4621, 0.1721, 0.6605]], "relaxed_in": "r²SCAN", "starting_structure": "a calculated one from the Alexandria database"}, "values": {"powder_d_pm_per_V": 1.4, "largest_d_with_pump_and_harmonic_polarised_alike_pm_per_V": 2.24, "light_polarised_for_that_d": "at θ = 57° from z and φ = 98° from x", "d_pm_per_V": {"d32": -2.0, "d11": -1.25, "d33": 0.77, "d13": 0.58, "d31": 0.53, "d12": 0.25}, "refractive_indices_for_light_polarised": {"at θ = 20° from z and φ = 0° from x": 1.72, "along b": 1.735, "at θ = 70° from z and φ = 180° from x": 1.75}, "miller_ratio_pm_per_V": 0.172}, "ground_state": {"method": "r²SCAN", "program": "dft", "energy_above_hull_meV_per_atom": 20, "magnetic_order": "none"}, "run_times": {"this_property": ["r²SCAN DFPT Raman tensors and χ⁽²⁾ with their ground state (26 atoms, 18 k-points, further k-points of its own for the field's response): 2.0 min on 16 vCPUs (AMD EPYC)."]}}